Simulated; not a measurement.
{"material": "amorphous La₄₁Si₄₀Zr₁₉ oxide", "family": "optical oxide films and glasses", "design": {"base": "La", "second": "Zr", "second_percent": 19, "third": "Si", "third_percent": 40, "fourth": null, "fourth_percent": 0}, "nominal_atomic_percent": {"La": 14.67, "O": 64.22, "Si": 14.31, "Zr": 6.8}, "method": "One cell of this glass, which learned potentials quenched from the melt and DFT then relaxed. One cell's values scatter about the glass's. Springs kept the hot anions from pairing. So fast a quench leaves more disorder than a real glass has, and the composition may really crystallise or unmix. VASP then calculated the cells in r²SCAN+rVV10 at one k-point, without spin. A cell counts as relaxed if no force is over 0.15 eV/Å. A learned potential proposes how the ions follow a strain or a field, and directions in which it slides are pinned. That can leave one cell's modulus a fifth too high. The moduli are Voigt's averages, an upper bound. Neighbours are counted within 1.32 times the cation's usual distance to its three nearest anions, and their means are over the cations. The mean bond length averages each kind of bond's median. The formation energy is from the elements' crystals and molecules, whose runs had their own cutoff and k-meshes, with no correction. The electrons' responses are plain r²SCAN's. The spectrum is of independent electrons on a finer mesh, with the empty bands raised by HSE06's shift. Tauc's line is fitted where α is 30,000 to 200,000 per cm, and no gap is given where it ends well below the cells' lowest transitions. The index is at 633 nm, from ε∞ in a finite field, with that spectrum's dispersion.", "check_against_measurements": {"summary": "Against measurements on dense films and bulk glasses of oxides and oxynitrides, this method's mean error, and its root-mean-square error in a change, were: density 1% low and 5% (45 cases); Young's modulus 18% low and 21% (29 cases); index 1% high and 3% (34 cases); dielectric constant κ 3% low and 37% (76 cases); Tauc gap 13% low and 23% (31 cases, and 1 with no value). Over amorphous materials of all sorts, they were 1% high and 2% for 50 bond lengths, and 1% high and 13% for 53 coordination numbers. No formation energy or thermal conductivity was compared.", "properties": {"density": {"bar": "met", "least_change_taken_as_resolved": "12%"}, "Young's modulus": {"bar": "missed, with an error in a change of 21% (23% among films), against a bar of 11% and 64% for predicting no change", "least_change_taken_as_resolved": "26%"}, "refractive index": {"bar": "missed, with an error in a change of 4.1% among films, against a bar of 3.5% and 19% for predicting no change", "least_change_taken_as_resolved": "7%"}, "dielectric constant κ": {"bar": "missed, with an error in a change of 37% (45% among films), against a bar of 15% and 90% for predicting no change", "least_change_taken_as_resolved": "57%"}, "Tauc gap": {"bar": "missed, with an error in a change of 23%, against a bar of 9% and 39% for predicting no change", "least_change_taken_as_resolved": "26%"}, "mean bond length": {"bar": "missed, with an error in a change of 2.7% among films, against a bar of 2% and 22% for predicting no change", "least_change_taken_as_resolved": "4%"}, "mean coordination number": {"bar": "missed, with an error in a change of 13% (15% among films), against a bar of 10% and 69% for predicting no change", "least_change_taken_as_resolved": "17%"}}}, "known_limit": "In the comparison with measurements, five of nine films with much La or Zr had a calculated κ of 1.6 to 1.8 times the measured one, though two of LaLuO₃ had a third too little. So a rise in κ that comes from adding either may not be real.", "atoms_in_the_cell": {"La": 14, "O": 63, "Si": 14, "Zr": 7}, "density_g_per_cm3": 4.843, "youngs_modulus_gpa": 82.738, "mean_coordination": 5.829, "mean_bond_length_angstrom": 2.194, "formation_energy_ev_per_atom": -3.47, "static_dielectric_constant": 16.536, "refractive_index": 1.889, "tauc_gap_ev": 5.781, "bulk_modulus_gpa": 74.88, "shear_modulus_gpa": 31.439, "electronic_dielectric_constant": 3.486, "hse06_gap_between_levels_at_gamma_ev": 5.44, "failures": [], "structure_from_the_learned_potential": {"cubic_cell_side_angstrom": 11.127, "positions_angstrom": {"La": [[1.851, 6.72, 5.728], [9.665, 8.786, 1.229], [3.708, 4.156, 8.437], [8.45, 1.187, 0.223], [0.363, 0.727, 2.955], [6.664, 6.511, 7.597], [6.897, 4.96, 0.311], [2.634, 9.041, 2.154], [9.315, 1.347, 6.083], [10.944, 3.364, 9.187], [6.192, 3.675, 4.984], [0.638, 10.161, 7.455], [7.347, 6.696, 3.414], [6.383, 10.821, 7.203]], "O": [[4.195, 1.917, 1.266], [8.869, 2.023, 9.333], [7.528, 4.949, 9.258], [7.45, 8.807, 8.132], [1.887, 3.546, 7.085], [5.946, 0.203, 10.637], [3.416, 8.188, 4.404], [10.47, 11.05, 0.755], [7.492, 10.201, 1.884], [10.261, 4.344, 2.624], [0.256, 6.096, 7.409], [6.017, 8.711, 4.025], [7.7, 10.843, 5.274], [4.229, 2.627, 5.403], [1.073, 2.63, 1.99], [9.246, 1.839, 2.578], [1.868, 11.121, 1.068], [4.021, 9.098, 0.296], [0.788, 1.688, 10.565], [1.954, 3.963, 10.069], [0.488, 5.555, 0.958], [5.532, 6.493, 5.109], [3.848, 2.116, 9.959], [3.465, 6.836, 1.671], [4.893, 5.341, 10.251], [4.733, 8.103, 9.034], [8.492, 9.737, 10.372], [0.305, 1.53, 7.207], [9.009, 6.329, 1.34], [4.984, 8.557, 6.551], [9.498, 3.962, 0.144], [6.493, 2.726, 10.628], [2.487, 0.892, 6.136], [10.743, 6.363, 9.89], [6.224, 7.591, 0.522], [2.47, 8.712, 7.417], [9.186, 3.368, 4.744], [8.999, 6.412, 7.631], [0.116, 8.348, 5.576], [5.332, 5.236, 2.621], [5.821, 1.611, 8.498], [9.386, 3.666, 7.351], [4.939, 11.099, 5.344], [9.172, 10.728, 7.869], [4.853, 10.538, 2.232], [10.508, 10.709, 4.918], [10.163, 8.487, 8.571], [8.016, 5.717, 5.32], [0.673, 8.107, 0.609], [7.67, 4.095, 2.717], [0.854, 10.35, 9.689], [1.03, 2.558, 4.73], [2.827, 5.401, 3.881], [0.25, 5.267, 4.768], [5.917, 4.316, 7.255], [0.364, 9.35, 3.031], [5.905, 1.453, 3.274], [7.246, 2.113, 6.505], [2.275, 6.704, 10.204], [9.188, 8.476, 3.713], [3.259, 0.923, 3.586], [2.894, 4.266, 1.768], [3.676, 6.398, 7.369]], "Si": [[10.34, 6.868, 8.379], [1.468, 2.222, 6.297], [3.75, 5.452, 2.495], [4.9, 7.975, 4.979], [0.866, 6.718, 10.948], [10.529, 9.148, 4.373], [8.782, 9.45, 8.782], [9.021, 3.34, 3.139], [3.863, 7.986, 7.69], [4.525, 1.017, 2.498], [0.752, 0.106, 10.997], [10.048, 5.083, 1.146], [5.385, 1.64, 10.076], [3.805, 1.109, 5.158]], "Zr": [[2.446, 2.695, 0.372], [5.928, 9.594, 0.572], [4.178, 7.105, 10.792], [9.758, 5.11, 6.047], [1.249, 4.129, 3.327], [6.621, 10.651, 3.705], [7.395, 3.139, 8.365]]}}, "structure_relaxed_by_dft": {"cubic_cell_side_angstrom": 11.096, "positions_angstrom": {"La": [[1.841, 6.69, 5.731], [9.646, 8.757, 1.234], [3.721, 4.116, 8.394], [8.437, 1.206, 0.24], [0.39, 0.718, 2.95], [6.624, 6.513, 7.559], [6.885, 4.961, 0.307], [2.653, 9.032, 2.141], [9.29, 1.346, 6.062], [10.919, 3.371, 9.15], [6.169, 3.679, 4.951], [0.634, 10.136, 7.434], [7.321, 6.716, 3.398], [6.358, 10.816, 7.19]], "O": [[4.223, 1.915, 1.22], [8.843, 2.019, 9.313], [7.511, 4.949, 9.229], [7.41, 8.792, 8.104], [1.88, 3.556, 7.043], [5.942, 0.201, 10.603], [3.379, 8.175, 4.384], [10.45, 11.008, 0.752], [7.511, 10.151, 1.872], [10.227, 4.31, 2.628], [0.249, 6.056, 7.416], [5.983, 8.708, 3.995], [7.69, 10.791, 5.273], [4.195, 2.637, 5.358], [1.046, 2.626, 1.977], [9.217, 1.794, 2.629], [1.882, 0.018, 1.057], [4.057, 9.064, 0.29], [0.768, 1.689, 10.522], [1.954, 3.957, 10.04], [0.501, 5.518, 0.967], [5.504, 6.487, 5.086], [3.808, 2.091, 9.912], [3.436, 6.806, 1.656], [4.876, 5.322, 10.191], [4.73, 8.099, 9.008], [8.416, 9.69, 10.362], [0.304, 1.529, 7.21], [9.002, 6.315, 1.348], [4.965, 8.556, 6.526], [9.461, 3.933, 0.154], [6.473, 2.725, 10.618], [2.477, 0.886, 6.113], [10.694, 6.337, 9.889], [6.236, 7.52, 0.537], [2.451, 8.683, 7.395], [9.121, 3.374, 4.752], [8.96, 6.409, 7.608], [0.08, 8.297, 5.6], [5.327, 5.231, 2.616], [5.788, 1.637, 8.484], [9.34, 3.668, 7.336], [4.931, 11.074, 5.316], [9.141, 10.714, 7.868], [4.875, 10.512, 2.204], [10.506, 10.681, 4.931], [10.124, 8.465, 8.581], [7.986, 5.736, 5.29], [0.689, 8.076, 0.628], [7.643, 4.067, 2.684], [0.881, 10.306, 9.657], [0.985, 2.531, 4.717], [2.819, 5.387, 3.882], [0.239, 5.256, 4.749], [5.911, 4.308, 7.226], [0.393, 9.307, 3.052], [5.91, 1.467, 3.254], [7.211, 2.085, 6.493], [2.265, 6.686, 10.148], [9.154, 8.471, 3.7], [3.252, 0.915, 3.544], [2.899, 4.229, 1.774], [3.686, 6.38, 7.345]], "Si": [[10.298, 6.845, 8.374], [1.456, 2.216, 6.279], [3.741, 5.432, 2.495], [4.871, 7.971, 4.954], [0.872, 6.69, 10.925], [10.502, 9.116, 4.382], [8.74, 9.429, 8.769], [8.984, 3.314, 3.143], [3.853, 7.974, 7.67], [4.536, 1.015, 2.462], [0.756, 0.107, 10.955], [10.025, 5.053, 1.154], [5.356, 1.638, 10.074], [3.79, 1.108, 5.124]], "Zr": [[2.438, 2.682, 0.368], [5.977, 9.541, 0.538], [4.16, 7.081, 10.753], [9.718, 5.111, 6.03], [1.242, 4.114, 3.319], [6.631, 10.636, 3.688], [7.378, 3.134, 8.349]]}}, "run_times": ["melt and quench on the learned potential PET-MAD-S 1.6 (with VASP's single points, to correct its pressure), 6 runs (98 to 103 atoms): 3,377 to 4,808 s each on 4 vCPUs (Intel Xeon).", "r²SCAN+rVV10 relaxation in VASP, 6 runs (98 to 103 atoms): 415 to 1,417 s each on 16 vCPUs (AMD EPYC, Intel Xeon).", "r²SCAN response to a field in VASP, 4 runs (98 to 103 atoms): 1,550 to 2,988 s each on 16 vCPUs (AMD EPYC, Intel Xeon).", "r²SCAN+rVV10 force constants in VASP, 4 runs (98 to 103 atoms): 633 to 1,031 s each on 16 vCPUs (AMD EPYC, Intel Xeon).", "r²SCAN+rVV10 elastic constants in VASP, 6 runs (98 to 103 atoms): 1,494 to 2,608 s each on 16 vCPUs (AMD EPYC).", "HSE06 levels in VASP, 4 runs (98 to 103 atoms): 224 to 365 s each on 16 vCPUs (AMD EPYC, Intel Xeon).", "r²SCAN optical spectrum in VASP, 4 runs (98 to 103 atoms): 740 to 1,190 s each on 16 vCPUs (AMD EPYC, Intel Xeon)."]}